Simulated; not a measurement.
{"formula": "LaPtBi", "space_group": "F-43m", "property": "Bader charges", "method": {"name": "r²SCAN+rVV10, with Bader's analysis of the density", "program": "our DFT code", "known_error": "In our tests on over 100 crystals, our DFT code's and VASP's mean charges of an element differed by 0.01 e in the median, and by about 0.3 e at most, in perchlorates, where our DFT code's match a calculation with all the electrons."}, "notes": ["A Bader charge is not an oxidation state: in a salt it's usually smaller, and in an alloy it also counts how the atoms share the space.", "Our own script averages the atoms' charges, and gives any maximum of the density on a bond between two like atoms of a non-metal or metalloid to those atoms.", "Electrons between the atoms, as in an electride, count as an atom's unless the density has a maximum there.", "The values leave out spin–orbit coupling."], "caution": "The crystal's structure or ground state is in some doubt; see the notes after the results.", "structure": {"cell": {"a": 6.903}, "sites": [["La", "4a", 0, 0, 0], ["Pt", "4c", 0.25, 0.25, 0.25], ["Bi", "4b", 0.5, 0.5, 0.5]], "relaxed_in": "r²SCAN+rVV10", "starting_structure": "a calculated one from the Materials Project"}, "values": {"mean_charges_e": {"La": 1.56, "Pt": -1.3, "Bi": -0.26}, "mean_basin_volumes_Å3": {"La": 22.4, "Pt": 27.4, "Bi": 32.5}}, "ground_state": {"method": "r²SCAN+rVV10", "program": "our DFT code", "energy_above_hull_meV_per_atom": 0, "magnetic_order": "none"}, "notes_on_the_results": {"notes": ["The remaining notes are on the crystal's structure and ground state.", "The ground state's bands, in r²SCAN+rVV10, touch or overlap only slightly, and that functional can close a real gap."]}, "run_times": {"this_property": ["Our DFT code, r²SCAN+rVV10 single point with Bader charges (3 atoms, 14×14×14 k-mesh): 16 s on 4 vCPUs (AMD EPYC)."]}}